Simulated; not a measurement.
{"formula": "RuRh4Pd", "space_group": "P4/mmm", "property": "orbital make-up of the electronic states", "method": {"name": "r²SCAN, with Löwdin's projections of the states", "program": "our DFT code", "known_error": "In our tests on 61 crystals, our DFT code and VASP agreed within 0.05 eV on a centre and 1 point on a share nine times in ten, but another choice of orbitals often changes a share by 10 to 60% of itself, and typically moves a centre by 0.1 eV, or by 0.3 for an early metal's d and 0.7 for a metal's p."}, "notes": ["Our DFT code projects the states on free atoms' orbitals, made orthogonal by Löwdin's method, and our own script averages over energy, so counts and shares are approximate.", "A shell's centre is the mean energy of the middle 80% of its filled states, over all its element's atoms, and its marks are the means around their 10% and 90% points. Its count includes its share of the bonds, so a formally empty shell has one too.", "Energies are from the Fermi level, and states are counted down to −12 eV. A shell may have gaps between its marks, so its centre is a mean and needn't be a level. Weight in a distant band can pull a mark far out, and the centre too.", "Densities of states are of both spins, and are converged to about 5%, except beside narrow peaks and in dips. Those at the Fermi level are averaged over about 0.1 eV, so beside a steep edge they take in its tail.", "The rest of the states lies in shells that aren't named, such as most elements' outer s, or in no orbital, as between the atoms. Most metals' empty p shells aren't projected on, so their neighbours' counts and shares take in part of that weight."], "caution": "The crystal's structure or ground state is in some doubt; see the notes after the results.", "structure": {"cell": {"a": 2.688, "c": 11.522}, "sites": [["Ru", "1a", 0, 0, 0], ["Rh", "2g", 0, 0, 0.328], ["Rh", "2h", 0.5, 0.5, 0.1624], ["Pd", "1d", 0.5, 0.5, 0.5]], "relaxed_in": "r²SCAN", "starting_structure": "a calculated one from the Alexandria database"}, "values": {"filled_shells": {"Ru 4d": {"electrons_per_atom": 7.1, "centre_eV": -3.14, "lower_mark_eV": -5.7, "upper_mark_eV": -0.6}, "Rh 4d": {"electrons_per_atom": 8.1, "centre_eV": -3.03, "lower_mark_eV": -5.5, "upper_mark_eV": -0.6}, "Pd 4d": {"electrons_per_atom": 9.2, "centre_eV": -3.23, "lower_mark_eV": -5.3, "upper_mark_eV": -0.9}}, "states_at_the_fermi_level_per_eV_per_atom": 1.34, "mean_states_per_eV_per_atom_in_ranges_from_the_fermi_level": {"−1.5 to 0 eV": 1.28, "−0.3 to 0 eV": 1.31, "0 to 0.3 eV": 1.31, "0 to 1.5 eV": 1.04}, "shares_at_the_fermi_level_percent": {"Rh 4d": 69, "Pd 4d": 13, "Ru 4d": 12, "the rest": 5}, "states_at_the_fermi_level_per_eV_per_atom_of_its_element": {"Ru 4d": 1.0, "Rh 4d": 1.4, "Pd 4d": 1.07}}, "ground_state": {"method": "r²SCAN", "program": "our DFT code", "energy_above_hull_meV_per_atom": 53, "magnetic_order": "ferromagnetic", "kind_of_order_is_decided_in_this_method": false}, "notes_on_the_results": {"notes": ["Within 1.5 eV of the Fermi level the density of states, per eV and atom and averaged over about 0.1 eV, is highest (1.37) at the lower end of that range. Within 1.5 eV of the Fermi level it is lowest (0.29) at the upper end of that range.", "The remaining notes are on the crystal's structure and ground state.", "The magnetic order is undecided, since the lowest states are too close to rank with confidence. DFT often gives a metal weak moments that the real one lacks, so this one's may not be real."]}, "run_times": {"this_property": ["Our DFT code, r²SCAN single point with density of states (6 atoms, 507 k-points, 3,456-point k-mesh for the density of states, spin-polarised): 29 s on 16 vCPUs (AMD EPYC)."]}}